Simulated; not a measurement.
{"formula": "CaIrAl4", "space_group": "Pmma", "property": "Bader charges", "method": {"name": "r²SCAN, with Bader's analysis of the density", "program": "our DFT code", "known_error": "In our tests on over 100 crystals, our DFT code's and VASP's mean charges of an element differed by 0.01 e in the median, and by about 0.3 e at most, in perchlorates, where our DFT code's match a calculation with all the electrons."}, "notes": ["Sites are numbered by element in the order of the structure's list, and are given only where an element's atoms differ by 0.05 e or more.", "A Bader charge is not an oxidation state: in a salt it's usually smaller, and in an alloy it also counts how the atoms share the space.", "Our own script averages the atoms' charges, and gives any maximum of the density on a bond between two like atoms of a non-metal or metalloid to those atoms.", "Electrons between the atoms, as in an electride, count as an atom's unless the density has a maximum there.", "The values leave out spin–orbit coupling."], "values": {"mean_charges_e": {"Ca": 1.34, "Ir": -5.26, "Al": 0.98}, "charges_of_unlike_sites_e": {"Al1": 1.69, "Al2": 0.68, "Al3": 0.78}, "mean_basin_volumes_Å3": {"Ca": 14.1, "Ir": 41.7, "Al": 14.0}}, "structure": {"cell": {"a": 7.913, "b": 4.061, "c": 6.953}, "sites": [["Ca", "2e", 0.25, 0, 0.3853], ["Ir", "2e", 0.25, 0, 0.8103], ["Al", "2a", 0, 0, 0], ["Al", "2f", 0.25, 0.5, 0.0473], ["Al", "4j", 0.0664, 0.5, 0.6987]], "relaxed_in": "r²SCAN", "starting_structure": "a calculated one from the Open Quantum Materials Database"}, "ground_state": {"method": "r²SCAN", "program": "our DFT code", "energy_above_hull_meV_per_atom": 39, "magnetic_order": "none"}, "run_times": {"this_property": ["Our DFT code, r²SCAN single point with Bader charges (12 atoms, 400 k-points): 13 s on 16 vCPUs (AMD EPYC)."]}}